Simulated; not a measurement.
{"formula": "W2Mo6Cr", "space_group": "P-3m1", "property": "Bader charges", "method": {"name": "r²SCAN, with Bader's analysis of the density", "program": "our DFT code", "known_error": "In our tests on over 100 crystals, our DFT code's and VASP's mean charges of an element differed by 0.01 e in the median, and by about 0.3 e at most, in perchlorates, where our DFT code's match a calculation with all the electrons."}, "notes": ["Sites are numbered by element in the order of the structure's list, and are given only where an element's atoms differ by 0.05 e or more.", "A Bader charge is not an oxidation state: in a salt it's usually smaller, and in an alloy it also counts how the atoms share the space.", "Our own script averages the atoms' charges, and gives any maximum of the density on a bond between two like atoms of a non-metal or metalloid to those atoms.", "Electrons between the atoms, as in an electride, count as an atom's unless the density has a maximum there.", "The values leave out spin–orbit coupling.", "The remaining notes are on the crystal's structure and ground state.", "r²SCAN puts the magnetic metals Cr, Fe and Co too low in energy beside many of their compounds, so one that has been made can seem unstable, most of all where that element is among its competing phases.", "r²SCAN can give a metal moments that are too large, or that the real one lacks, and can choose the wrong order."], "structure": {"cell": {"a": 4.428, "c": 8.135}, "sites": [["W", "2d", "1/3", "2/3", 0.4427], ["Mo", "2c", 0, 0, 0.3306], ["Mo", "2d", "1/3", "2/3", 0.1087], ["Mo", "2d", "1/3", "2/3", 0.7824], ["Cr", "1a", 0, 0, 0]], "relaxed_in": "r²SCAN", "starting_structure": "a calculated one from the Alexandria database"}, "values": {"mean_charges_e": {"W": -0.16, "Mo": 0.0, "Cr": 0.3}, "charges_of_unlike_sites_e": {"Mo1": 0.06, "Mo2": -0.07, "Mo3": 0.01}, "mean_basin_volumes_Å3": {"W": 16.5, "Mo": 15.5, "Cr": 11.9}}, "ground_state": {"method": "r²SCAN", "program": "our DFT code", "energy_above_hull_meV_per_atom": 66, "magnetic_order": "antiferromagnetic"}, "run_times": {"this_property": ["Our DFT code, r²SCAN single point with Bader charges (18 atoms, 363 k-points, spin-polarised): 41 s on 16 vCPUs (Intel Xeon)."]}}